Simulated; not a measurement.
{"title": "The resistivity that VSi2's own point defects add", "method": "Plane-wave PAW DFT, at 570 eV with a Fermi–Dirac smearing of 0.1 eV. In a small cell of 72 sites, r²SCAN relaxed each defect from one or more shaken starts with no symmetry, and the lowest end was searched for lower electronic and magnetic states in each functional but LAK, which is run without spin, and only where r²SCAN finds no moment. A moment that gains under 0.01 eV is dropped. That form, and up to two within 0.2 eV of it, were then relaxed with their symmetry held in a large cell of 243 sites at the crystal's own lattice, which chose between them. The resistivity is that of a lone defect in the infinite metal, to all orders in the large cell's self-consistent potential (on 4×4×4 k-points), and is averaged over its equivalent sites and orientations. One at.% is one defect for each 100 of the crystal's atoms. PBEsol, RPBE and LAK take the same structure, scaled to their own volume of the crystal. It's the cold, dilute limit, with no phonons, clusters or Kondo effect, and with no spin–orbit coupling unless that is named.", "our tests": "In our r²SCAN tests on about ten symmetric defects in six good metals, a denser mesh or a smearing of 0.04 eV changed the resistivity by at most 2%, and a cell of half the size by at most 4% (or 5% for one very weak scatterer). On 28 impurities' places, about twice as many fresh starts of the same kinds found nothing lower by more than about 0.01 eV, but other kinds of start often did. The functionals' spread is no bound on the error.", "lab check": "This method passed its lab check on elemental metals. The main method differed from the measured residual resistivities of 67 solutes and vacancies, in 12 elemental metals, by 30% on average, where our limit for passing is 35%. The 6 vacancies were off by a factor of 1.6 on average (5 too high), and the 12 solutes in cobalt by a factor of 1.6 on average (11 too low). The worst was a magnetic solute, too low by a factor of 4.9 in r²SCAN, but within a quarter in three other functionals. The main method differed from 6 less certain values, among them Ru's only two, by a factor of 2.3 on average. We found no measurement for Rh, Ir or a compound.", "host": {"formula": "VSi2", "structure": "C40", "space group": "P6_222 (180)", "a, b and c in r²SCAN, Å": [4.529, 4.529, 6.33]}, "defects": [{"defect": "V between the sites", "the added resistivity in the dilute limit, in µΩ·cm per at.%, as a mean over directions": {"r²SCAN": 76.2, "PBEsol": 71.3, "RPBE": 71.8, "LAK": 76.1}, "the methods' range, as % of their mean": 7, "that resistivity along each axis, in r²SCAN": {"a": 96.5, "c": 35.5}, "that resistivity from the small cell, in r²SCAN": {"relaxed": 71.2}, "the relaxed defect, in r²SCAN": {"nearest atoms' distances from it, Å (and those of their sites in the perfect crystal)": ["2 Si at 2.08 (1.28)", "2 V at 2.40 (2.26)", "4 Si at 2.48 (2.47)"], "largest move of a host atom, Å": 0.8, "swelling of the crystal at a fixed number of sites, Å³, from the stress": 22.0, "Bader charge, e": 0.08, "host atoms' median Bader charges, e": {"V": 0.88, "Si": -0.44}}, "search": {"starts": 6, "of which ended in this form": 2, "next lowest ends, in r²SCAN": [{"eV higher, in the large cell": 0.28, "nearest atoms": {"Si": 5, "V": 3}, "shortest distance, Å": 2.21}, {"eV higher, in the small cell": 1.5, "nearest atoms": {"Si": 4, "V": 2}, "shortest distance, Å": 2.11}]}, "doubts": ["Some of these results are doubtful; see the notes after them."], "notes_on_the_results": {"doubts": ["Defects add very much in this crystal, as they do in semimetals. The value is only the slope at vanishing concentration, with the pure, cold crystal's Fermi level. A whole at.% would shift and blur the bands, and may add far less, as it may at room temperature.", "A host atom has moved 0.80 Å from its site, so the name says only how the defect began, and the method is less reliable for it.", "Its r²SCAN energy of formation is about 0.4 eV lower than in the small cell, and so may not have converged."]}}, {"defect": "Si between the sites", "the added resistivity in the dilute limit, in µΩ·cm per at.%, as a mean over directions": {"r²SCAN": 64.9, "PBEsol": 58.4, "RPBE": 60.1, "LAK": 67.3}, "the methods' range, as % of their mean": 14, "that resistivity along each axis, in r²SCAN": {"a": 82.1, "c": 30.5}, "that resistivity from the small cell, in r²SCAN": {"relaxed": 62.3}, "the relaxed defect, in r²SCAN": {"nearest atoms' distances from it, Å (and those of their sites in the perfect crystal)": ["4 Si at 2.17 (1.66)", "4 V at 2.50 (2.50)"], "largest move of a host atom, Å": 0.54, "swelling of the crystal at a fixed number of sites, Å³, from the stress": 21.2}, "search": {"starts": 6, "of which ended in this form": 2, "next lowest ends, in r²SCAN": [{"eV higher, in the large cell": 0.0, "nearest atoms": {"Si": 5, "V": 4}, "shortest distance, Å": 2.17}, {"eV higher, in the small cell": 0.73, "nearest atoms": {"Si": 4, "V": 4}, "shortest distance, Å": 2.15}]}, "doubts": ["Some of these results are doubtful; see the notes after them."], "notes_on_the_results": {"doubts": ["Defects add very much in this crystal, as they do in semimetals. The value is only the slope at vanishing concentration, with the pure, cold crystal's Fermi level. A whole at.% would shift and blur the bands, and may add far less, as it may at room temperature.", "Another form lies within 0.04 eV, and may be the real one."]}}, {"defect": "a vacancy on the V site", "the added resistivity in the dilute limit, in µΩ·cm per at.%, as a mean over directions": {"r²SCAN": 70.1, "PBEsol": 63.1, "RPBE": 65.7, "LAK": 74.6}, "the methods' range, as % of their mean": 17, "that resistivity along each axis, in r²SCAN": {"a": 89.8, "c": 30.6}, "that resistivity from the small cell, in r²SCAN": {"relaxed": 70.4, "with the host's atoms left on their sites": 72.0}, "the relaxed defect, in r²SCAN": {"nearest atoms' distances from the empty site, Å (and those of their sites in the perfect crystal)": ["4 Si at 2.40 (2.49)", "4 Si at 2.59 (2.60)", "2 Si at 2.62 (2.64)"], "largest move of a host atom, Å": 0.11, "swelling of the crystal at a fixed number of sites, Å³, from the stress": -2.0}, "search": {"starts": 1}, "doubts": ["Some of these results are doubtful; see the notes after them."], "notes_on_the_results": {"doubts": ["Defects add very much in this crystal, as they do in semimetals. The value is only the slope at vanishing concentration, with the pure, cold crystal's Fermi level. A whole at.% would shift and blur the bands, and may add far less, as it may at room temperature."]}}, {"defect": "a vacancy on the Si site", "the added resistivity in the dilute limit, in µΩ·cm per at.%, as a mean over directions": {"r²SCAN": 50.3, "PBEsol": 43.6, "RPBE": 45.3, "LAK": 57.6}, "the methods' range, as % of their mean": 28, "that resistivity along each axis, in r²SCAN": {"a": 60.5, "c": 30.0}, "that resistivity from the small cell, in r²SCAN": {"relaxed": 49.7, "with the host's atoms left on their sites": 55.1}, "the relaxed defect, in r²SCAN": {"nearest atoms' distances from the empty site, Å (and those of their sites in the perfect crystal)": ["2 Si at 2.33 (2.47)", "1 Si at 2.43 (2.56)", "2 Si at 2.49 (2.65)", "2 V at 2.55 (2.49)", "2 V at 2.66 (2.60)", "1 V at 2.72 (2.64)"], "largest move of a host atom, Å": 0.16, "swelling of the crystal at a fixed number of sites, Å³, from the stress": -2.0}, "search": {"starts": 1}, "doubts": ["Some of these results are doubtful; see the notes after them."], "notes_on_the_results": {"doubts": ["Defects add very much in this crystal, as they do in semimetals. The value is only the slope at vanishing concentration, with the pure, cold crystal's Fermi level. A whole at.% would shift and blur the bands, and may add far less, as it may at room temperature."]}}, {"defect": "V on the Si site", "the added resistivity in the dilute limit, in µΩ·cm per at.%, as a mean over directions": {"r²SCAN": 58.8, "PBEsol": 56.3, "RPBE": 57.2, "LAK": 60.7}, "the methods' range, as % of their mean": 8, "that resistivity along each axis, in r²SCAN": {"a": 69.4, "c": 37.6}, "that resistivity from the small cell, in r²SCAN": {"relaxed": 58.1, "with the host's atoms left on their sites": 59.3}, "the relaxed defect, in r²SCAN": {"nearest atoms' distances from it, Å (and those of their sites in the perfect crystal)": ["1 V at 2.50 (2.49)", "2 V at 2.51 (2.45)", "2 Si at 2.52 (2.51)", "2 Si at 2.56 (2.57)", "1 Si at 2.66 (2.71)", "2 V at 2.68 (2.68)", "2 Si at 3.00 (3.04)"], "largest move of a host atom, Å": 0.06, "distance from the site's middle, Å": 0.16, "swelling of the crystal at a fixed number of sites, Å³, from the stress": 2.7, "Bader charge, e": 0.69, "host atoms' median Bader charges, e": {"V": 0.88, "Si": -0.44}}, "search": {"starts": 1}, "doubts": ["Some of these results are doubtful; see the notes after them."], "notes_on_the_results": {"doubts": ["Defects add very much in this crystal, as they do in semimetals. The value is only the slope at vanishing concentration, with the pure, cold crystal's Fermi level. A whole at.% would shift and blur the bands, and may add far less, as it may at room temperature."]}}, {"defect": "Si on the V site", "the added resistivity in the dilute limit, in µΩ·cm per at.%, as a mean over directions": {"r²SCAN": 62.2, "PBEsol": 56.9, "RPBE": 59.0, "LAK": 66.4}, "the methods' range, as % of their mean": 16, "that resistivity along each axis, in r²SCAN": {"a": 78.3, "c": 30.0}, "that resistivity from the small cell, in r²SCAN": {"relaxed": 61.3, "with the host's atoms left on their sites": 50.9}, "the relaxed defect, in r²SCAN": {"nearest atoms' distances from it, Å (and those of their sites in the perfect crystal)": ["1 Si at 2.43 (2.19)", "2 Si at 2.48 (2.41)", "2 Si at 2.51 (2.41)", "2 Si at 2.64 (2.64)", "2 V at 2.77 (2.83)", "2 Si at 2.86 (2.85)"], "largest move of a host atom, Å": 0.24, "distance from the site's middle, Å": 0.45, "swelling of the crystal at a fixed number of sites, Å³, from the stress": 3.7, "Bader charge, e": -0.05, "host atoms' median Bader charges, e": {"V": 0.88, "Si": -0.44}}, "search": {"starts": 1}, "doubts": ["Some of these results are doubtful; see the notes after them."], "notes_on_the_results": {"doubts": ["Defects add very much in this crystal, as they do in semimetals. The value is only the slope at vanishing concentration, with the pure, cold crystal's Fermi level. A whole at.% would shift and blur the bands, and may add far less, as it may at room temperature."]}}], "off its composition": {"about": "The host's chemical potentials are those of dilute vacancies and antisites (and of any self-interstitials that were calculated) at a low temperature. An excess is held by the commonest of them, as long as that has under 2% of its sites at 400 °C. Near that limit, or near a switch, several defects share it. In our tests the given value was then up to 45% off at that limit, and up to severalfold or more at a switch. No second phase is allowed for, so a real compound may not get that far off its composition.", "energies of formation at the exact composition, eV": {"V between the sites": {"r²SCAN": 5.87, "PBEsol": 5.76, "RPBE": 5.48}, "Si between the sites": {"r²SCAN": 4.63, "PBEsol": 4.73, "RPBE": 4.4}, "a vacancy on the V site": {"r²SCAN": 2.11, "PBEsol": 2.13, "RPBE": 1.95}, "a vacancy on the Si site": {"r²SCAN": 2.21, "PBEsol": 2.27, "RPBE": 1.98}, "V on the Si site": {"r²SCAN": 2.11, "PBEsol": 2.13, "RPBE": 1.95}, "Si on the V site": {"r²SCAN": 3.46, "PBEsol": 3.25, "RPBE": 3.2}}, "an excess of V": {"is held by": {"r²SCAN": "V on the Si site", "PBEsol": "V on the Si site", "RPBE": "V on the Si site"}, "added resistivity in the dilute limit, µΩ·cm for each at.% more V": {"r²SCAN": 58.8, "PBEsol": 56.3, "RPBE": 57.2}, "doubt": "Defects add very much in this crystal, as they do in semimetals. The value is only the slope at vanishing concentration, with the pure, cold crystal's Fermi level. A whole at.% would shift and blur the bands, and may add far less, as it may at room temperature."}, "an excess of Si": {"is held by": {"r²SCAN": "a vacancy on the V site", "PBEsol": "a vacancy on the V site", "RPBE": "a vacancy on the V site"}, "added resistivity in the dilute limit, µΩ·cm for each at.% more Si": {"r²SCAN": 105.0, "PBEsol": 94.6, "RPBE": 98.5}, "doubt": "Defects add very much in this crystal, as they do in semimetals. The value is only the slope at vanishing concentration, with the pure, cold crystal's Fermi level. A whole at.% would shift and blur the bands, and may add far less, as it may at room temperature."}}, "series": ["The resistivity of compounds for wiring that are off their composition (those whose own defects typically add over 60 µΩ·cm per at.%)", "The resistivity of self-interstitials in conductors for wiring (those whose own defects typically add over 60 µΩ·cm per at.%)", "The resistivity of vacancies in conductors for wiring (those whose own defects typically add over 60 µΩ·cm per at.%)", "The resistivity of antisites in conductors for wiring (those whose own defects typically add over 60 µΩ·cm per at.%)"], "structures, in r²SCAN": {"crystal": {"primitive vectors, Å": [[4.5288, 0.0, 0.0], [-2.2644, 3.9221, 0.0], [0.0, 0.0, 6.3297]], "atoms, Å": ["V -1.1322 1.961 1.0549", "V 1.1322 1.961 5.2747", "V 2.2644 0 3.1648", "Si 2.2644 2.6445 3.1648", "Si -1.158 3.2833 5.2747", "Si 1.158 3.2833 1.0549", "Si 0 1.2775 3.1648", "Si 3.4224 0.6388 5.2747", "Si 1.1064 0.6388 1.0549"], "supercell, in primitive vectors": [[3, 0, 0], [0, 3, 0], [0, 0, 3]]}, "V between the sites": {"place in the crystal, Å": [0.0, 0.0, -1.055], "nearest atoms, from there": ["V 0 0 0", "Si 1.802 -1.04 0", "Si -1.802 1.04 0", "V 1.2 2.079 0", "V -1.2 -2.079 0", "Si 1.154 0.69 2.084", "Si 0.021 1.344 -2.084", "Si -1.154 -0.69 2.084", "Si -0.021 -1.344 -2.084", "V -1.115 1.995 2.097", "V 2.285 0.032 -2.097", "V 1.115 -1.995 2.097", "V -2.285 -0.032 -2.097", "Si -1.137 3.402 0.014", "Si 3.515 0.716 -0.014", "Si -3.515 -0.716 -0.014", "Si 1.137 -3.402 0.014", "Si 3.46 -0.65 2.104", "Si 2.293 -2.672 -2.104", "Si -3.46 0.65 2.104", "Si -2.293 2.672 -2.104", "Si 1.167 3.319 2.13", "Si 2.29 2.67 -2.13", "Si -1.167 -3.319 2.13", "Si -2.29 -2.67 -2.13", "V 3.651 -2.108 0", "V -3.651 2.108 0"]}, "Si between the sites": {"place in the crystal, Å": [0.0, 0.0, 0.0], "nearest atoms, from there": ["Si 0 0 0", "Si 1.365 1.006 1.351", "Si 1.365 -1.006 -1.351", "Si -1.365 1.006 -1.351", "Si -1.365 -1.006 1.351", "V -1.103 1.977 1.065", "V 1.103 1.977 -1.065", "V 1.103 -1.977 1.065", "V -1.103 -1.977 -1.065", "Si -0.048 1.289 3.242", "Si 0.048 1.289 -3.242", "Si 0.048 -1.289 3.242", "Si -0.048 -1.289 -3.242", "Si 3.424 0.643 -1.061", "Si 3.424 -0.643 1.061", "Si -3.424 0.643 1.061", "Si -3.424 -0.643 -1.061", "Si 1.169 3.395 1.042", "Si -1.169 3.395 -1.042", "Si -1.169 -3.395 1.042", "Si 1.169 -3.395 -1.042", "V 2.291 -0.021 3.236", "V 2.291 0.021 -3.236", "V -2.291 0.021 3.236", "V -2.291 -0.021 -3.236"]}, "a vacancy on the V site": {"place in the crystal, Å": [-1.132, 1.961, 1.055], "nearest atoms, from there": ["Si 1.081 -0.603 2.061", "Si 0.018 1.238 -2.061", "Si -1.081 0.603 2.061", "Si -0.018 -1.238 -2.061", "Si 2.237 -1.309 -0.021", "Si -0.015 2.592 0.021", "Si -2.237 1.309 -0.021", "Si 0.015 -2.592 0.021", "Si 2.271 1.311 0", "Si -2.271 -1.311 0", "V 2.273 0.004 -2.127", "V 1.14 1.966 2.127", "V -1.14 -1.966 2.127", "V -2.273 -0.004 -2.127", "Si -1.127 3.229 2.115", "Si 2.233 -2.59 -2.115", "Si -2.233 2.59 -2.115", "Si 1.127 -3.229 2.115", "Si 3.383 0.685 2.104", "Si 2.285 2.587 -2.104", "Si -3.383 -0.685 2.104", "Si -2.285 -2.587 -2.104", "Si -0.037 1.315 4.216", "Si 1.121 -0.689 -4.216", "Si 0.037 -1.315 4.216", "Si -1.121 0.689 -4.216"]}, "a vacancy on the Si site": {"place in the crystal, Å": [2.264, 2.645, 3.165], "nearest atoms, from there": ["Si -1.047 0.596 -1.993", "Si 1.047 0.596 1.993", "Si 0 2.43 0", "Si -2.137 -1.273 -0.001", "Si 2.137 -1.273 0.001", "V -1.161 -0.677 2.166", "V 1.161 -0.677 -2.166", "V -2.319 1.304 0.009", "V 2.319 1.304 -0.009", "V 0 -2.716 0", "Si -1.104 1.882 2.082", "Si 1.104 1.882 -2.082", "Si 1.116 -1.97 2.089", "Si -1.116 -1.97 -2.089", "V -1.13 3.245 -2.097", "V 1.13 3.245 2.097", "V -3.393 -0.684 -2.107", "V 3.393 -0.684 2.107", "Si -1.166 -3.278 2.115", "Si 1.166 -3.278 -2.115", "Si -3.434 0.641 2.117", "Si 3.434 0.641 -2.117", "Si -1.106 0.645 4.228", "Si 1.106 0.645 -4.228", "V -1.133 -0.681 -4.222", "V 1.133 -0.681 4.222"]}, "V on the Si site": {"place in the crystal, Å": [2.264, 2.645, 3.165], "nearest atoms, from there": ["V 0 -0.155 0", "Si -1.11 0.63 -2.12", "Si 1.11 0.63 2.12", "Si 0 2.507 0", "V -1.153 -0.684 2.167", "V 1.153 -0.684 -2.167", "V -2.272 1.265 -0.019", "V 2.272 1.265 0.019", "Si -2.262 -1.346 0.012", "Si 2.262 -1.346 -0.012", "V 0 -2.658 0", "Si -1.1 1.892 2.096", "Si 1.1 1.892 -2.096", "Si 1.133 -1.958 2.107", "Si -1.133 -1.958 -2.107", "V -1.127 3.244 -2.112", "V 1.127 3.244 2.112", "Si -3.426 0.634 2.117", "Si 3.426 0.634 -2.117", "V -3.415 -0.686 -2.122", "V 3.415 -0.686 2.122", "Si -1.167 -3.284 2.128", "Si 1.167 -3.284 -2.128", "Si -1.102 0.649 4.242", "Si 1.102 0.649 -4.242", "V -1.131 -0.683 -4.241", "V 1.131 -0.683 4.241"]}, "Si on the V site": {"place in the crystal, Å": [-1.132, 1.961, 1.055], "nearest atoms, from there": ["Si 0.393 0.227 0", "Si -1.129 0.595 2.128", "Si -0.05 -1.275 -2.128", "Si 1.133 -0.707 2.174", "Si -0.046 1.334 -2.174", "Si -2.262 1.295 -0.029", "Si -0.01 -2.607 0.029", "Si -2.319 -1.339 0", "Si 2.351 -1.35 -0.005", "Si 0.007 2.711 0.005", "Si 2.497 1.442 0", "V 2.23 0.044 -2.067", "V 1.153 1.909 2.067", "V -1.149 -1.973 2.146", "V -2.283 -0.009 -2.146", "Si -1.115 3.21 2.117", "Si 2.222 -2.57 -2.117", "Si -2.254 2.6 -2.118", "Si 1.124 -3.252 2.118", "Si -3.4 -0.701 2.118", "Si -2.307 -2.594 -2.118", "Si 3.423 0.667 2.129", "Si 2.289 2.631 -2.129", "Si -0.019 1.315 4.219", "Si 1.129 -0.673 -4.219", "V -3.374 1.936 2.098", "V -0.01 -3.89 -2.098"]}}, "run_times": ["r²SCAN relaxation of the perfect crystal (9 atoms): 11 s on 8 vCPUs (AMD EPYC).", "r²SCAN relaxations from several starts, without symmetry, in the DFT code, 6 runs (71 to 73 atoms): 249 to 1,384 s each on 16 vCPUs (AMD EPYC).", "r²SCAN relaxation, 6 runs (242 to 244 atoms): 250 to 596 s each on 16 vCPUs (AMD EPYC).", "r²SCAN relaxation, in which at least one calculation stopped for want of memory, 2 runs: 251 to 297 s each on 16 vCPUs (AMD EPYC).", "r²SCAN relaxation, 2 runs (244 atoms): 25 to 28 s each on one H200.", "r²SCAN search for lower electronic states in the DFT code, 6 runs (71 to 73 atoms): 256 to 347 s each on 16 vCPUs (AMD EPYC).", "PBEsol stresses of the perfect crystal, for its volume, in the DFT code (9 atoms): 23 s on 8 vCPUs (AMD EPYC).", "PBEsol search for lower electronic states in the DFT code, 6 runs (71 to 73 atoms): 98 to 130 s each on 16 vCPUs (AMD EPYC).", "RPBE stresses of the perfect crystal, for its volume, in the DFT code (9 atoms): 23 s on 8 vCPUs (AMD EPYC).", "RPBE search for lower electronic states in the DFT code, 6 runs (71 to 73 atoms): 120 to 190 s each on 16 vCPUs (AMD EPYC).", "r²SCAN residual resistivity in the DFT code, 13 runs (71 to 244 atoms): 76 to 1,575 s each on 16 vCPUs (AMD EPYC, Intel Xeon).", "PBEsol residual resistivity in the DFT code, 3 runs (242 to 244 atoms): 664 to 821 s each on 16 vCPUs (AMD EPYC).", "RPBE residual resistivity in the DFT code, in which at least one calculation stopped for want of memory, 5 runs: 70 to 690 s each on 16 vCPUs (AMD EPYC).", "RPBE residual resistivity in the DFT code, 5 runs (242 to 244 atoms): 36 to 45 s each on one H200.", "LAK stresses of the perfect crystal, for its volume, in the DFT code (9 atoms): 27 s on 8 vCPUs (AMD EPYC).", "LAK residual resistivity in the DFT code, in which at least one calculation stopped for want of memory, 6 runs: 75 to 218 s each on 16 vCPUs (AMD EPYC, Intel Xeon).", "LAK residual resistivity in the DFT code, 6 runs (242 to 244 atoms): 43 to 56 s each on one H200.", "r²SCAN single point on the perfect supercell in the DFT code, 2 runs (72 to 243 atoms): 14 to 76 s each on 16 vCPUs (AMD EPYC).", "PBEsol single point on the perfect supercell in the DFT code (243 atoms): 58 s on 16 vCPUs (AMD EPYC).", "RPBE single point on the perfect supercell in the DFT code (243 atoms): 62 s on 16 vCPUs (AMD EPYC).", "r²SCAN stresses of the perfect crystal, for its volume, in the DFT code (9 atoms): 35 s on 8 vCPUs (AMD EPYC).", "RPBE residual resistivity in the DFT code (242 atoms): 617 s on 16 vCPUs (AMD EPYC).", "r²SCAN residual resistivity in the DFT code, in which at least one calculation stopped for want of memory, 3 runs: 103 to 112 s each on 16 vCPUs (AMD EPYC).", "r²SCAN residual resistivity in the DFT code, 3 runs (242 to 243 atoms): 37 to 49 s each on one H200.", "PBEsol residual resistivity in the DFT code, in which at least one calculation stopped for want of memory, 3 runs: 81 to 115 s each on 16 vCPUs (AMD EPYC).", "PBEsol residual resistivity in the DFT code, 3 runs (242 to 243 atoms): 31 to 38 s each on one H200."]}